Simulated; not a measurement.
{"material": "amorphous SiO₂/largely crystalline HfO₂ with an oxide layer of 50% In and 50% Ti", "family": "dipole layers between amorphous silica and largely crystalline hafnia", "design": {"dopant": "In", "codopant": "Ti", "share": 50}, "added_cations_1e14_per_cm2": {"In": 3.63, "Ti": 3.63}, "method": "Learned potentials made this structure. NEP89 quenched the two films, and PET-MAD relaxed them, and then, with every mass set to 25 u, melted the middle of the stack at 5000 K, held it at 3200 K for 4.5 ps, cooled it to 1400 K in 9 ps and then to 100 K, and relaxed it. r²SCAN at 500 eV (PAW, Γ point, dipole correction) then relaxed it for up to 12 steps, towards 0.12 eV/Å. Atoms tagged 0 stayed where the potentials put them, and those tagged 2 moved as one body. The undoped stacks' and crystalline oxides' values were calculated beforehand in the DFT code, with the same PAW files. A threshold shift is the vacuum step of a blank, which is the same stack with a layer of HfO₂, less this stack's.", "check_against_measurements": "This method missed its check: for six elements, differences between mean shifts were 0.32 V off, where 0.25 was allowed and predicting no change gives 0.44. That supports a large change's direction, and not its size. The other quantities are unchecked. No measured shift was compared for In. Measured with Ti alone, in other stacks: about +0.25 V for 1 nm of its oxide (Maeng et al., Applied Physics Letters 96, 082905, 2010).", "limits": "There is no silicon channel, gate metal or fixed charge, and the layer was put at the interface by hand. The potentials have no explicit long-range electrostatics. PET-MAD's energies favour large dipoles more than r²SCAN's do, so it probably exaggerates differences between layers. The slab's free faces can set its gap. The melt's height is fixed by an assumed volume for each oxide, which the added thickness mostly repeats.", "note": "This is one small glass. Its step scatters from glass to glass by 0.6 to 1.2 V, depending on the layer, so only the mean of many is a prediction. A state's shares are as the DFT code divides it among the atoms, and another division would give other shares.", "zero_of_the_shifts": "The blank only adds HfO₂ to HfO₂, which should shift nothing, yet its vacuum step lies 0.26 ± 0.05 V from that of the stack with no layer, for an unknown cause. So the zero of these shifts is unsure by about that much, and those from the blank were mostly more negative than the measured ones. This layer's mean shift is negative from the blank and positive from the stack with no layer, so the calculation doesn't show which way it moves a threshold.", "threshold_shift_of_all_cells_V": {"mean": -0.048, "standard_error": 0.059, "cells": 126, "mean_from_the_stack_with_no_layer": 0.223}, "r2SCAN": {"vacuum_step_hafnia_less_silica_eV": -1.382, "slab_gap_eV": 3.088, "highest_filled_state_shares": {"O": 0.95, "Si": 0.0, "Hf": 0.04, "In": 0.0, "Ti": 0.01}, "lowest_empty_state_shares": {"O": 0.22, "Si": 0.01, "Hf": 0.02, "In": 0.06, "Ti": 0.7}, "threshold_shift_V": -0.562, "largest_force_left_eV_per_angstrom": 0.079, "dopants": {"In": {"effective_coordination_number": 4.66, "oxygen_bond_angstrom": 2.12, "share_of_its_oxygens_on_Si": 0.47, "share_of_its_oxygens_on_Hf": 0.47}, "Ti": {"effective_coordination_number": 4.79, "oxygen_bond_angstrom": 1.907, "share_of_its_oxygens_on_Si": 0.18, "share_of_its_oxygens_on_Hf": 0.65}}, "Si_O_Si_bridges": 43, "oxygens_on_one_Si": 10, "O_O_bonds": 0}, "structure_from_the_learned_potentials": {"cell_angstrom": [10.5, 10.5, 29.0], "elements": "O O O O O Si Si O Si Si Si Si O O O O O O Si O O O Si O Si Si O Si Si O O O O O O Si O O O O Si O O O O Si Si Si O O O Si Si Si O O O O O O O Si O O O Si O O Si Si O O Hf Hf O Hf Hf O Hf O O O O O Hf O O O O Hf O O Hf Hf Hf Hf Hf O Hf O O Hf Hf O O O O O O O O Hf O O Hf O Hf O O O O O Hf O O Hf O O O O O Hf O O O O Hf O Hf O O O Hf O O In O O Ti O O Ti In O Ti O O O O O O O O In In Ti", "tags": "1110001010101101001111000100110001011100111010110101001111011100011100002121211222111211111221211111222121112222222222212111111221222111211212221111111111111111111111", "positions_angstrom": [[7.75, 0.478, 10.464], [1.017, 8.073, 9.126], [1.624, 9.146, 15.265], [3.056, 2.138, 5.464], [9.836, 2.84, 7.757], [6.588, 8.017, 8.714], [1.156, 8.092, 14.147], [6.633, 6.939, 7.51], [2.64, 8.207, 9.421], [5.746, 5.693, 7.022], [6.363, 3.629, 11.27], [9.728, 3.36, 6.203], [9.542, 9.293, 10.586], [5.546, 2.921, 10.067], [7.892, 8.933, 8.559], [1.44, 9.95, 11.222], [4.562, 0.267, 6.632], [6.863, 2.815, 7.697], [7.784, 6.409, 10.832], [3.041, 1.642, 10.99], [7.336, 2.576, 11.96], [6.597, 7.374, 10.213], [1.737, 2.535, 6.298], [1.404, 1.349, 7.374], [3.181, 6.99, 6.877], [0.094, 6.822, 9.696], [0.522, 5.616, 8.706], [4.098, 9.515, 7.498], [10.239, 1.924, 13.474], [4.457, 9.204, 12.89], [2.936, 9.624, 8.65], [5.341, 8.984, 8.388], [10.031, 4.957, 6.328], [0.978, 1.862, 12.387], [1.696, 6.51, 6.476], [1.543, 1.075, 11.04], [3.312, 7.917, 10.897], [2.53, 7.528, 13.402], [3.284, 7.019, 8.512], [5.412, 4.876, 8.383], [5.624, 9.801, 13.875], [0.569, 1.595, 9.862], [8.27, 6.689, 12.321], [1.871, 3.975, 7.067], [5.218, 4.042, 12.408], [6.883, 3.196, 6.102], [0.261, 8.825, 11.528], [5.313, 5.192, 13.655], [3.531, 8.483, 6.376], [0.135, 8.875, 13.14], [0.426, 2.668, 5.342], [3.829, 7.779, 12.446], [5.512, 3.273, 8.497], [0.095, 1.511, 8.33], [8.995, 6.586, 9.747], [8.6, 8.515, 17.684], [0.479, 7.2, 11.266], [3.124, 1.337, 16.805], [6.562, 4.777, 5.973], [6.503, 0.297, 12.908], [8.3, 10.381, 15.845], [8.661, 10.057, 9.439], [9.449, 0.382, 8.232], [4.343, 6.039, 6.297], [8.344, 2.953, 5.495], [7.667, 0.995, 12.03], [7.19, 4.891, 10.762], [4.868, 6.568, 12.88], [0.892, 5.282, 7.168], [4.426, 1.811, 6.255], [4.299, 2.592, 7.678], [5.72, 2.302, 5.407], [7.197, 1.811, 23.228], [0.135, 3.116, 19.456], [1.944, 0.667, 23.647], [10.411, 8.373, 19.421], [3.696, 1.818, 23.227], [7.107, 0.62, 18.285], [9.086, 0.669, 17.569], [1.941, 5.921, 23.655], [0.193, 3.071, 21.648], [8.944, 8.361, 23.596], [0.532, 6.593, 14.447], [2.936, 6.73, 19.029], [3.671, 3.211, 19.535], [5.448, 0.667, 23.65], [1.911, 4.335, 19.968], [5.515, 9.601, 20.053], [9.095, 0.96, 12.817], [6.999, 2.213, 19.601], [5.801, 7.084, 19.472], [0.191, 5.596, 21.84], [3.691, 7.071, 23.225], [1.947, 0.359, 18.348], [8.944, 9.728, 22.118], [7.176, 5.453, 19.418], [7.16, 8.635, 19.267], [8.582, 6.982, 19.526], [10.414, 3.22, 16.056], [7.376, 5.911, 17.447], [8.941, 5.919, 23.658], [0.193, 1.814, 23.228], [5.445, 9.732, 22.122], [6.148, 9.031, 17.312], [5.443, 5.923, 23.654], [9.024, 1.787, 19.412], [0.417, 1.805, 17.603], [5.448, 4.255, 20.081], [7.196, 0.346, 21.83], [5.443, 3.109, 23.602], [8.945, 3.106, 23.61], [1.943, 9.735, 22.118], [1.94, 8.362, 23.591], [0.193, 8.322, 21.638], [7.194, 7.068, 23.227], [0.193, 0.349, 21.832], [8.943, 4.478, 22.135], [7.203, 3.069, 21.649], [5.44, 8.363, 23.597], [3.681, 9.729, 18.072], [3.694, 8.323, 21.639], [8.631, 2.374, 16.492], [1.986, 5.599, 17.771], [1.905, 9.324, 19.918], [2.041, 1.827, 19.631], [5.198, 0.386, 17.282], [0.303, 4.312, 17.84], [7.198, 8.318, 21.64], [3.693, 5.595, 21.842], [4.977, 1.737, 19.002], [3.697, 0.349, 21.834], [5.444, 4.483, 22.132], [1.946, 3.108, 23.602], [6.774, 5.048, 14.373], [5.488, 2.602, 16.237], [3.432, 3.999, 17.657], [0.192, 7.07, 23.224], [4.216, 4.717, 14.769], [3.95, 8.28, 19.539], [8.942, 0.662, 23.648], [8.889, 9.568, 20.033], [7.196, 5.595, 21.841], [1.941, 4.482, 22.131], [3.696, 3.071, 21.645], [7.091, 3.637, 18.334], [3.131, 3.047, 12.448], [0.214, 9.878, 18.069], [0.46, 1.417, 14.865], [3.804, 3.112, 15.942], [2.619, 6.42, 16.115], [9.21, 4.967, 15.923], [7.543, 8.823, 15.983], [7.213, 3.964, 16.26], [8.734, 7.404, 15.523], [2.194, 5.485, 14.558], [0.307, 6.942, 17.99], [9.794, 3.417, 13.924], [3.391, 2.146, 14.287], [4.875, 10.478, 15.18], [1.775, 4.003, 15.553], [8.936, 4.36, 20.066], [2.344, 4.826, 12.859], [6.561, 8.623, 14.427], [8.929, 5.85, 14.029], [2.468, 0.446, 14.954], [9.072, 6.647, 17.189]]}, "structure_after_r2SCAN": {"cell_angstrom": [10.5, 10.5, 29.0], "elements": "O O O O O Si Si O Si Si Si Si O O O O O O Si O O O Si O Si Si O Si Si O O O O O O Si O O O O Si O O O O Si Si Si O O O Si Si Si O O O O O O O Si O O O Si O O Si Si O O Hf Hf O Hf Hf O Hf O O O O O Hf O O O O Hf O O Hf Hf Hf Hf Hf O Hf O O Hf Hf O O O O O O O O Hf O O Hf O Hf O O O O O Hf O O Hf O O O O O Hf O O O O Hf O Hf O O O Hf O O In O O Ti O O Ti In O Ti O O O O O O O O In In Ti", "tags": "1110001010101101001111000100110001011100111010110101001111011100011100002121211222111211111221211111222121112222222222212111111221222111211212221111111111111111111111", "positions_angstrom": [[7.672, 0.537, 10.38], [0.958, 8.087, 9.037], [1.5, 9.237, 15.205], [3.056, 2.138, 5.464], [9.836, 2.84, 7.757], [6.588, 8.017, 8.714], [1.027, 8.168, 14.109], [6.633, 6.939, 7.51], [2.572, 8.208, 9.37], [5.746, 5.693, 7.022], [6.297, 3.673, 11.256], [9.728, 3.36, 6.203], [9.475, 9.339, 10.567], [5.517, 2.921, 10.058], [7.892, 8.933, 8.559], [1.398, 9.944, 11.164], [4.562, 0.267, 6.632], [6.863, 2.815, 7.697], [7.75, 6.426, 10.773], [2.993, 1.648, 10.953], [7.234, 2.615, 11.976], [6.546, 7.37, 10.193], [1.737, 2.535, 6.298], [1.404, 1.349, 7.374], [3.181, 6.99, 6.877], [0.051, 6.843, 9.645], [0.522, 5.616, 8.706], [4.098, 9.515, 7.498], [10.111, 1.93, 13.367], [4.246, 9.315, 12.733], [2.936, 9.624, 8.65], [5.341, 8.984, 8.388], [10.031, 4.957, 6.328], [0.905, 1.822, 12.352], [1.696, 6.51, 6.476], [1.506, 1.066, 11.014], [3.178, 7.894, 10.844], [2.396, 7.605, 13.354], [3.284, 7.019, 8.512], [5.412, 4.876, 8.383], [5.422, 9.881, 13.715], [0.534, 1.624, 9.857], [8.227, 6.813, 12.231], [1.871, 3.975, 7.067], [5.096, 4.141, 12.299], [6.883, 3.196, 6.102], [0.19, 8.856, 11.486], [5.157, 5.285, 13.544], [3.531, 8.483, 6.376], [0.026, 8.946, 13.082], [0.426, 2.668, 5.342], [3.676, 7.845, 12.38], [5.512, 3.273, 8.497], [0.095, 1.511, 8.33], [8.953, 6.586, 9.674], [8.351, 8.637, 17.485], [0.418, 7.241, 11.205], [2.889, 1.467, 16.61], [6.562, 4.777, 5.973], [6.36, 0.323, 12.768], [7.999, 10.481, 15.626], [8.616, 10.095, 9.414], [9.449, 0.382, 8.232], [4.343, 6.039, 6.297], [8.344, 2.953, 5.495], [7.554, 1.029, 11.95], [7.18, 4.902, 10.758], [4.735, 6.664, 12.789], [0.892, 5.282, 7.168], [4.426, 1.811, 6.255], [4.299, 2.592, 7.678], [5.72, 2.302, 5.407], [6.9, 1.939, 22.987], [-0.143, 3.212, 19.245], [1.648, 0.796, 23.406], [10.141, 8.502, 19.19], [3.4, 1.946, 22.987], [6.85, 0.723, 18.07], [8.82, 0.754, 17.353], [1.644, 6.049, 23.414], [-0.103, 3.199, 21.408], [8.648, 8.489, 23.356], [0.374, 6.673, 14.346], [2.642, 6.861, 18.844], [3.403, 3.298, 19.316], [5.152, 0.795, 23.41], [1.637, 4.451, 19.726], [5.236, 9.735, 19.807], [8.988, 0.955, 12.708], [6.746, 2.304, 19.396], [5.513, 7.201, 19.228], [-0.105, 5.724, 21.6], [3.395, 7.199, 22.984], [1.675, 0.468, 18.125], [8.648, 9.857, 21.878], [6.867, 5.559, 19.186], [6.884, 8.747, 19.046], [8.29, 7.079, 19.274], [10.226, 3.291, 15.879], [7.111, 5.999, 17.214], [8.645, 6.047, 23.417], [-0.103, 1.942, 22.987], [5.149, 9.86, 21.881], [5.892, 9.128, 17.106], [5.147, 6.051, 23.414], [8.752, 1.884, 19.188], [0.157, 1.904, 17.432], [5.144, 4.392, 19.843], [6.9, 0.474, 21.589], [5.147, 3.237, 23.361], [8.648, 3.234, 23.37], [1.647, 9.863, 21.878], [1.644, 8.49, 23.35], [-0.104, 8.45, 21.397], [6.898, 7.196, 22.986], [-0.104, 0.477, 21.592], [8.647, 4.606, 21.895], [6.907, 3.197, 21.408], [5.144, 8.492, 23.356], [3.406, 9.837, 17.841], [3.398, 8.451, 21.398], [8.414, 2.457, 16.274], [1.726, 5.689, 17.616], [1.617, 9.458, 19.687], [1.776, 1.926, 19.421], [4.954, 0.487, 17.102], [0.061, 4.399, 17.643], [6.902, 8.446, 21.4], [3.396, 5.723, 21.601], [4.719, 1.837, 18.808], [3.401, 0.477, 21.594], [5.147, 4.611, 21.892], [1.649, 3.237, 23.362], [6.621, 5.139, 14.228], [5.269, 2.663, 16.067], [3.19, 4.113, 17.459], [-0.104, 7.198, 22.984], [4.048, 4.812, 14.638], [3.678, 8.404, 19.308], [8.646, 0.79, 23.408], [8.611, 9.685, 19.796], [6.899, 5.723, 21.6], [1.644, 4.61, 21.89], [3.399, 3.199, 21.405], [6.808, 3.728, 18.126], [3.004, 3.175, 12.28], [-0.05, 9.976, 17.828], [0.279, 1.439, 14.783], [3.591, 3.199, 15.779], [2.428, 6.496, 15.973], [9.015, 5.038, 15.765], [7.295, 8.9, 15.79], [7.002, 4.019, 16.067], [8.52, 7.5, 15.355], [2.034, 5.572, 14.409], [0.04, 7.028, 17.814], [9.669, 3.44, 13.752], [3.217, 2.26, 14.115], [4.659, 10.585, 14.992], [1.572, 4.085, 15.354], [8.641, 4.467, 19.823], [2.21, 4.948, 12.679], [6.291, 8.652, 14.262], [8.799, 5.924, 13.913], [2.325, 0.526, 14.746], [8.804, 6.745, 17.03]]}, "run_times": ["melt and quench of 2 cells with the learned potential PET-MAD, 64 runs (166 atoms): 2,006 to 6,057 s each on 4 vCPUs (AMD EPYC, Intel Xeon).", "r²SCAN relaxation, 127 runs (166 atoms): 87 to 971 s each on 16 vCPUs (AMD EPYC, Intel Xeon).", "HSE06 single point, 4 runs (166 atoms): 554 to 1,938 s each on 16 vCPUs (AMD EPYC, Intel Xeon)."]}